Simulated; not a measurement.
{"title": "Selective deposition: the packing of a layer of imidazole on bare Mo(110)", "series": [{"series": "Selective deposition: a layer of imidazole on each surface", "what_changes": "the surface"}, {"series": "Selective deposition: a layer of each inhibitor on bare Mo(110)", "what_changes": "the inhibitor"}], "layer": "a layer of C₃H₃N₂ from imidazole, held by C–Mo and N–Mo bonds", "equation": "imidazole → C₃H₃N₂* + ½ H₂", "notation": "A star marks what is bound to the surface.", "method": {"slab": "The slab was cut from the bulk crystal, with 4 atomic layers. The lowest 2 are held at the bulk's places. Its pattern was then repeated in a wider cell. For this record DFT relaxed all but the 44 held atoms of the slab's 88 (Mo₈₈), in a periodic cell of 12.96 by 13.34 Å at 117° (1.54 nm²) that is 25 Å high.", "dft": "Plane-wave PAW DFT, with a cutoff of 510 eV (around which the plane waves fade out), a 2×2 mesh of k-points shifted from Γ by 0.5 and 0.5 of a step, Gaussian smearing of 0.2 eV and a dipole correction. Each gas is one molecule in a box, at the same cutoff. Structures were converged on r²SCAN+rVV10's own forces, nearly always to 0.04 eV/Å, and to 0.1 unless a doubt says otherwise, by our optimiser, in which a learned potential only chooses the next point. Each energy is then a single point with a search for lower electronic states, magnetic ones included. The values in optB88-vdW, rev-vdW-DF2 and RPBE are such single points on r²SCAN+rVV10's structures, and not those methods' own minima or saddles. RPBE has no dispersion term, so can put a state that dispersion binds, as it does a large adsorbed molecule, far too high.", "form": "Its form is the product of a first reaction on the clean face: scission of one of its C–H bonds. Our rule on r²SCAN+rVV10's rates picked it as the likeliest to last, of the forms that were calculated. The hydrogen that it leaves on the face is taken to go as H₂, with no barrier calculated. The fragment may well go on to lose more, which this layer leaves out.", "search": "Molecules were added one at a time, from 981 starts in all, which the potential PET-MAD (PET-MAD-S 1.6, learned from r²SCAN without spin), with D3(BJ) added, relaxed and ranked. The molecules could change their sites, and evenly spaced starts were tried too. The best were also annealed from 450 K with a second learned potential. At each listed coverage DFT took a few steps from the best few of each search, and relaxed the lowest. A lower packing may exist."}, "known_errors": ["This method's transition states missed our check against measurements: r²SCAN+rVV10 put 18 of 19, mostly of small molecules on silicon and metals, lower against the gas than experiments do, and was off by 0.38 eV on average (76% of their mean size, or 3.7 decades in a rate at 250 °C), and rev-vdW-DF2 by 0.30 eV (59%). A second check judged r²SCAN+rVV10's mean errors by pass marks that we fixed beforehand. Its measurements are mostly of small molecules, and its desorptions mostly of weakly bound ones, near 200 K. The 55 free-energy barriers to desorption from metals were 22% off, mostly too high, which passes, but is no better than guessing one value for all (rev-vdW-DF2 was 30% off, mostly too low, and misses). Without Au and Ag r²SCAN+rVV10's error is 32%, which would miss. The 31 on bare oxides and graphite were 18% off, which passes (rev-vdW-DF2 was 29% off, and misses). The 20 prefactors of desorption were 1.5 decades off, mostly too high, which only just passes, but is no better than guessing one value for all. The 16 free-energy barriers to a first reaction on metals were 26% off, mostly too low, which misses (rev-vdW-DF2 was 26% off, mostly too low, and misses). The 14 free-energy barriers to a layer's decomposition on metals were 51% off, mostly too high, which misses, and is no better than guessing one value for all (rev-vdW-DF2 was 50% off, and misses). The worst was four times too high, in a perfect layer that left its fragments no free site, and 3 more layers gave no value. The 10 chances that a precursor reacts at a collision were 4.2 decades off, too high in 8, which misses, and is no better than guessing one value for all (rev-vdW-DF2 was 4.0 decades off, too high in 8, and misses). About half of those references are our estimates from the dose that saturates a face, whereas the calculation is for its best site. The 12 chances that H₂ or CH₄ reacts at a collision with a metal were 1.6 decades off, too high in 12, which passes (rev-vdW-DF2 was 1.0 decades off, too high in 10, and passes). The 43 full layers' densities were 27% off, which misses. On metals the outcome was right for 42 of 43 molecules that react on heating, and 18 of 27 that leave whole, which misses. Another 5 of its slowest cases hadn't ended. No rate was checked for a precursor of Mo, Ru or Hf, on a native oxide, or for any precursor on a layer.", "Of 30 random early layers that were searched again, twice as hard and from another seed, 28 (nine on conductors) were compared in r²SCAN+rVV10, as the other two had since been given another form. The full layer's count changed in 10 (36%), by one molecule in seven and by two in three, so its density is rough. At the same coverage the mean energy of adding moved by 0.05 eV on average (4% of its mean size), either way. The first molecule's moved by over 0.1 eV in five, and by 0.69 eV (32%) at most.", "Every molecule takes one form, that of the first on the clean face, and counts only if it lies about as close to the face as that. Later reactions, such as further bonds to the face or cross-links, are left out, as are the barriers to adding each molecule. The cell holds a whole number of molecules, so the density comes in steps of 0.65 per nm². A real layer has disorder and gaps that so small a cell can't show.", "Energies are electronic ones, extrapolated to no smearing, with no zero-point, thermal or entropy terms and no spin–orbit coupling. They hold for this slab and coverage, and the slab's size wasn't varied for this case.", "These are calculated steps on ideal slabs, and no forecast of whether or where a film grows, even where the methods agree. A rule that we built on such steps called 22 of 50 published cases of selective deposition rightly (44%), where always saying “no selectivity” gets 25."], "coverages": {"about": "An energy of adding is the equation's, for each molecule that was added since the row before, and is negative where that is favourable. Heights are those of each molecule's top atom above the clean face's four highest heavy atoms. The hidden share and the widest opening (a circle's diameter) are of the molecules' van der Waals spheres, seen from straight above. The spacing is the mean distance to the nearest molecule's foot. Charges are Bader's, for each molecule's largest fragment. All but the energies are r²SCAN+rVV10's.", "in_order": [{"molecules": 0, "per_nm2": 0.0, "dipole_e_Å": 0.1, "work_function_eV": 4.76}, {"molecules": 1, "per_nm2": 0.7, "energy_of_adding_eV": {"r²SCAN+rVV10": -2.53, "rev-vdW-DF2": -2.32, "optB88-vdW": -2.26, "RPBE": -1.24}, "bonds_to_the_face": {"C–Mo": {"for_each_molecule": 3.0, "mean_Å": 2.34}, "N–Mo": {"for_each_molecule": 3.0, "mean_Å": 2.35}}, "heights_Å": [4.9], "spacing_Å": 13.0, "hidden_share": 0.12, "widest_opening_Å": 10.4, "charge_e": -0.78, "dipole_e_Å": 0.8, "work_function_eV": 3.94}, {"molecules": 2, "per_nm2": 1.3, "bonds_to_the_face": {"C–Mo": {"for_each_molecule": 3.0, "mean_Å": 2.34}, "N–Mo": {"for_each_molecule": 3.0, "mean_Å": 2.36}}, "heights_Å": [4.9, 4.9], "spacing_Å": 6.8, "hidden_share": 0.24, "widest_opening_Å": 10.0, "charge_e": -0.81, "dipole_e_Å": 1.35, "work_function_eV": 3.28}, {"molecules": 3, "per_nm2": 2.0, "bonds_to_the_face": {"C–Mo": {"for_each_molecule": 3.0, "mean_Å": 2.33}, "N–Mo": {"for_each_molecule": 3.0, "mean_Å": 2.35}}, "heights_Å": [4.9, 4.9, 4.9], "spacing_Å": 5.4, "hidden_share": 0.37, "widest_opening_Å": 7.9, "charge_e": -0.87, "dipole_e_Å": 1.8, "work_function_eV": 2.75}, {"molecules": 4, "per_nm2": 2.6, "bonds_to_the_face": {"C–Mo": {"for_each_molecule": 3.0, "mean_Å": 2.33}, "N–Mo": {"for_each_molecule": 3.0, "mean_Å": 2.35}}, "heights_Å": [4.9, 4.9, 4.9, 4.9], "spacing_Å": 5.3, "hidden_share": 0.49, "widest_opening_Å": 5.1, "charge_e": -0.89, "dipole_e_Å": 2.16, "work_function_eV": 2.32}, {"molecules": 5, "per_nm2": 3.3, "bonds_to_the_face": {"C–Mo": {"for_each_molecule": 3.0, "mean_Å": 2.32}, "N–Mo": {"for_each_molecule": 3.0, "mean_Å": 2.35}}, "heights_Å": [4.9, 4.9, 4.9, 4.9, 4.9], "spacing_Å": 4.5, "hidden_share": 0.61, "widest_opening_Å": 3.2, "charge_e": -0.91, "dipole_e_Å": 2.44, "work_function_eV": 1.99}, {"molecules": 6, "per_nm2": 3.9, "bonds_to_the_face": {"C–Mo": {"for_each_molecule": 3.0, "mean_Å": 2.32}, "N–Mo": {"for_each_molecule": 3.0, "mean_Å": 2.35}}, "heights_Å": [4.9, 4.9, 4.9, 4.9, 4.9, 4.9], "spacing_Å": 3.9, "hidden_share": 0.73, "widest_opening_Å": 1.6, "charge_e": -0.94, "dipole_e_Å": 2.66, "work_function_eV": 1.72}, {"molecules": 7, "per_nm2": 4.6, "bonds_to_the_face": {"C–Mo": {"for_each_molecule": 2.7, "mean_Å": 2.31}, "N–Mo": {"for_each_molecule": 2.6, "mean_Å": 2.33}}, "heights_Å": [4.6, 4.9, 4.9, 4.9, 4.9, 4.9, 5.2], "spacing_Å": 3.6, "hidden_share": 0.84, "widest_opening_Å": 1.5, "charge_e": -0.88, "dipole_e_Å": 2.68, "work_function_eV": 1.7}, {"molecules": 8, "per_nm2": 5.2, "bonds_to_the_face": {"C–Mo": {"for_each_molecule": 2.6, "mean_Å": 2.32}, "N–Mo": {"for_each_molecule": 2.2, "mean_Å": 2.3}}, "heights_Å": [4.8, 4.8, 4.8, 4.9, 4.9, 4.9, 4.9, 5.2], "spacing_Å": 3.7, "hidden_share": 0.92, "widest_opening_Å": 2.3, "charge_e": -0.88, "dipole_e_Å": 2.79, "work_function_eV": 1.56}, {"molecules": 9, "per_nm2": 5.9, "is": "the full layer", "bonds_to_the_face": {"C–Mo": {"for_each_molecule": 2.6, "mean_Å": 2.32}, "N–Mo": {"for_each_molecule": 2.1, "mean_Å": 2.27}}, "heights_Å": [4.8, 4.8, 4.8, 4.9, 4.9, 4.9, 4.9, 5.1, 5.3], "spacing_Å": 3.5, "hidden_share": 0.97, "widest_opening_Å": 0.9, "charge_e": -0.87, "dipole_e_Å": 2.84, "work_function_eV": 1.49}, {"molecules": 10, "per_nm2": 6.5, "is": "one more than the full layer", "bonds_to_the_face": {"C–Mo": {"for_each_molecule": 2.9, "mean_Å": 2.33}, "N–Mo": {"for_each_molecule": 2.1, "mean_Å": 2.27}}, "heights_Å": [4.7, 4.9, 4.9, 4.9, 4.9, 4.9, 4.9, 4.9, 4.9, 4.9], "spacing_Å": 3.2, "hidden_share": 0.99, "widest_opening_Å": 0.8, "charge_e": -0.9, "dipole_e_Å": 2.99, "work_function_eV": 1.32}]}, "full_layer": {"criterion": "By our own criterion the layer is full once further molecules would each gain over 2.0 eV less than the first, on average. That is, roughly and within bounds of our own, how much more weakly a molecule could bind and still be taken up and stay at 200 °C.", "molecules": 9, "per_nm2": 5.9, "count_by_each_method_among_the_listed_coverages": {"r²SCAN+rVV10": 9, "rev-vdW-DF2": 9, "optB88-vdW": 9, "RPBE": 8}}, "values": [{"quantity": "the energy of adding the first molecule", "eV": {"r²SCAN+rVV10": -2.53, "rev-vdW-DF2": -2.32, "optB88-vdW": -2.26, "RPBE": -1.24}, "agreement": "The slab's 3 methods with dispersion agree on the sign, and span 0.27 eV, or 11% of r²SCAN+rVV10's value. RPBE, without dispersion, has the same sign as r²SCAN+rVV10."}, {"quantity": "the mean energy of adding a molecule, up to the full layer", "eV": {"r²SCAN+rVV10": -1.86, "rev-vdW-DF2": -1.69, "optB88-vdW": -1.69, "RPBE": -0.29}, "agreement": "The slab's 3 methods with dispersion agree on the sign, and span 0.17 eV, or 9% of r²SCAN+rVV10's value. RPBE, without dispersion, has the same sign as r²SCAN+rVV10."}], "notes": ["On a 3×3 mesh of k-points, r²SCAN+rVV10 moves the first molecule's energy by +0.01 eV (0%).", "On a 3×3 mesh of k-points, r²SCAN+rVV10 moves the full layer's mean energy by +0.00 eV (0%)."], "structure": {"about": "The full layer as r²SCAN+rVV10 relaxed it, in Å, without the hydrogens on carbon. The vacuum lies along +z.", "cell_in_the_plane": [[12.96, 0.0], [-6.1, 11.86]], "molecules": ["C 4.27 0.80 15.56; C 3.67 -0.08 16.39; N 3.29 -1.15 15.64; C 3.55 -0.94 14.29; N 4.25 0.29 14.26; H 2.61 -1.83 15.93", "C 10.18 7.19 15.62; C 9.42 6.37 16.39; N 8.98 5.35 15.58; C 9.38 5.55 14.26; N 10.19 6.72 14.31; H 8.17 4.79 15.81", "C 6.05 10.39 15.61; C 6.68 9.48 16.39; N 7.73 8.97 15.66; C 7.77 9.57 14.39; N 6.73 10.48 14.40; H 8.22 8.11 15.86", "C 12.26 5.02 15.76; C 11.76 3.95 16.43; N 11.71 2.92 15.54; C 12.07 3.34 14.27; N 12.51 4.67 14.44; H 11.28 2.02 15.72", "C 3.35 7.85 15.50; C 2.78 6.99 16.38; N 1.97 6.15 15.66; C 2.01 6.44 14.29; N 2.93 7.52 14.21; H 1.48 5.35 16.02", "C 2.11 2.89 15.60; C 1.46 2.03 16.42; N 0.96 1.02 15.64; C 1.23 1.23 14.30; N 2.00 2.43 14.29; H 0.40 0.25 15.97", "C 2.94 13.80 15.71; C 2.80 12.69 16.48; N 3.02 11.59 15.66; C 3.21 12.01 14.34; N 3.24 13.42 14.41; H 2.70 10.66 15.89", "C 0.37 10.72 15.80; C 0.16 9.64 16.59; N 0.06 8.54 15.76; C 0.28 8.92 14.45; N 0.46 10.29 14.48; H 0.25 7.59 16.05", "C 5.92 6.04 16.13; C 6.11 4.87 16.80; N 6.25 3.90 15.82; C 6.11 4.47 14.57; N 5.93 5.80 14.78; H 6.46 2.92 15.94"], "atoms_of_the_face_that_they_are_bonded_to": "Mo 6.12 6.54 12.69; Mo 4.18 11.28 12.59; Mo 3.78 8.66 12.58; Mo 3.45 5.87 12.55; Mo 8.02 1.58 12.64; Mo 1.55 10.88 12.71; Mo 1.11 8.06 12.72; Mo 0.74 5.48 12.77; Mo 5.72 3.70 12.62; Mo 5.35 1.15 12.62; Mo -1.04 10.10 12.71; Mo -1.61 7.57 12.66; Mo -1.92 4.78 12.66; Mo 3.05 3.29 12.61; Mo 2.66 0.55 12.62; Mo -3.79 9.79 12.74; Mo 8.74 7.02 12.55; Mo 8.38 4.37 12.64; Mo 0.39 2.63 12.63; Mo 0.04 0.01 12.71; Mo 6.42 9.11 12.57; Mo 10.63 2.22 12.69"}, "run_times": ["search for a layer's packing with the learned potential PET-MAD and D3(BJ), 12 runs (96 to 184 atoms): 277 to 969 s each on 32 vCPUs (AMD EPYC).", "r²SCAN+rVV10 relaxation, with the learned potential PET-MAD choosing the steps, 3 runs (88 to 152 atoms): 90 to 388 s each on 16 vCPUs (AMD EPYC, Intel Xeon).", "r²SCAN+rVV10 single point, with a search for lower electronic states, 14 runs (88 to 168 atoms): 679 to 3,396 s each on 16 vCPUs (AMD EPYC, Intel Xeon).", "anneals by molecular dynamics, and relaxations with a learned potential, and not DFT, 10 runs (96 to 168 atoms): 40 to 123 s each on one shared H100.", "r²SCAN+rVV10 start of a relaxation, with the learned potential PET-MAD choosing the steps, 50 runs (96 to 168 atoms): 124 to 900 s each on 16 vCPUs (AMD EPYC, Intel Xeon).", "r²SCAN+rVV10 relaxation of a molecule in the DFT code, with the learned potential PET-MAD choosing the steps, 2 runs (2 to 9 atoms): 13 to 62 s each on 8 vCPUs (AMD EPYC, Intel Xeon).", "r²SCAN+rVV10 single point of a molecule in the DFT code, with a search for lower electronic states, 2 runs (2 to 9 atoms): 14 to 71 s each on 8 vCPUs (AMD EPYC, Intel Xeon).", "search for a layer's weakest molecule with the learned potential PET-MAD and D3(BJ) (160 atoms): 222 s on 16 vCPUs (AMD EPYC).", "rev-vdW-DF2 single point, with a search for lower electronic states, 11 runs (88 to 168 atoms): 352 to 1,507 s each on 16 vCPUs (AMD EPYC, Intel Xeon).", "optB88-vdW single point, with a search for lower electronic states, 11 runs (88 to 168 atoms): 428 to 1,223 s each on 16 vCPUs (AMD EPYC, Intel Xeon).", "RPBE single point, with a search for lower electronic states, 11 runs (88 to 168 atoms): 324 to 1,648 s each on 16 vCPUs (AMD EPYC, Intel Xeon).", "rev-vdW-DF2 single point of a molecule in the DFT code, with a search for lower electronic states, 2 runs (2 to 9 atoms): 14 to 18 s each on 8 vCPUs (AMD EPYC).", "optB88-vdW single point of a molecule in the DFT code, with a search for lower electronic states, 2 runs (2 to 9 atoms): 14 to 19 s each on 8 vCPUs (AMD EPYC).", "RPBE single point of a molecule in the DFT code, with a search for lower electronic states, 2 runs (2 to 9 atoms): 7 to 11 s each on 8 vCPUs (AMD EPYC).", "r²SCAN+rVV10 single point, with a search for lower electronic states, 2 runs (96 to 160 atoms): 1,286 to 2,128 s each on 32 vCPUs (Intel Xeon)."]}